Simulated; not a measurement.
{"formula": "Tl4SbBr7", "space_group": "C2/m", "property": "orbital make-up of the electronic states", "method": {"name": "r²SCAN+rVV10, with Löwdin's projections of the states", "program": "our DFT code", "known_error": "In our tests on 61 crystals, our DFT code and VASP agreed within 0.05 eV on a centre and 1 point on a share nine times in ten, but another choice of orbitals often changes a share by 10 to 60% of itself, and typically moves a centre by 0.1 eV, or by 0.3 for an early metal's d and 0.7 for a metal's p."}, "notes": ["Our DFT code projects the states on free atoms' orbitals, made orthogonal by Löwdin's method, and our own script averages over energy, so counts and shares are approximate.", "A shell's centre is the mean energy of the middle 80% of its filled states, over all its element's atoms, and its marks are the means around their 10% and 90% points. Its count includes its share of the bonds, so a formally empty shell has one too.", "Energies are from the valence-band top, and states are counted down to −17 eV. A shell may have gaps between its marks, so its centre is a mean and needn't be a level. Weight in a distant band can pull a mark far out, and the centre too.", "The shares of the highest filled and the lowest empty state are means over any states that are degenerate with them. Those within 0.3 eV can differ, since a flatter band nearby can outweigh that state.", "The rest of the states lies in shells that aren't named, such as most elements' outer s, or in no orbital, as between the atoms.", "These states are calculated without spin–orbit coupling, which would split Br 4p, Sb 5p and Tl 6p.", "The remaining notes are on the crystal's structure and ground state.", "Without spin–orbit coupling, the gap in r²SCAN+rVV10 of a halide of Tl or Pb is typically about 10% too narrow."], "caution": "The crystal's structure or ground state is in some doubt; see the notes after the results.", "structure": {"cell": {"a": 16.013, "b": 5.581, "c": 11.044, "beta": 121.13}, "sites": [["Tl", "4i", 0.2708, 0, 0.6666], ["Tl", "4i", 0.4282, 0, 0.2434], ["Sb", "2a", 0, 0, 0], ["Br", "2b", 0, 0.5, 0], ["Br", "4i", 0.1831, 0, 1.0353], ["Br", "4i", 0.0717, 0, 0.2885], ["Br", "4i", 0.3555, 0, 0.4593]], "relaxed_in": "r²SCAN+rVV10", "starting_structure": "a calculated one from the Alexandria database"}, "values": {"filled_shells": {"Tl 6s": {"electrons_per_atom": 2.0, "centre_eV": -4.1, "lower_mark_eV": -5.3, "upper_mark_eV": -1.1}, "Tl 6p": {"electrons_per_atom": 0.8, "centre_eV": null, "lower_mark_eV": null, "upper_mark_eV": -1.3}, "Sb 5s": {"electrons_per_atom": 1.9, "centre_eV": -7.98, "lower_mark_eV": -12.3, "upper_mark_eV": -0.6}, "Sb 5p": {"electrons_per_atom": 2.2, "centre_eV": null, "lower_mark_eV": null, "upper_mark_eV": -2.5}, "Br 4p": {"electrons_per_atom": 5.4, "centre_eV": -2.14, "lower_mark_eV": -4.5, "upper_mark_eV": -1.0}}, "shares_within_0.3_eV_of_the_valence_band_top_percent": {"Br 4p": 73, "Sb 5s": 18, "Tl 6s": 4, "Sb 5p": 3, "Tl 6p": 1, "the rest": 1}, "shares_within_0.3_eV_of_the_conduction_band_bottom_percent": {"Sb 5p": 67, "Br 4p": 21, "Sb 5s": 2, "Tl 6p": 1, "the rest": 9}, "shares_of_the_highest_filled_state_percent": {"Br 4p": 73, "Sb 5s": 22, "Tl 6s": 3, "Tl 6p": 1, "the rest": 1}, "shares_of_the_lowest_empty_state_percent": {"Sb 5p": 71, "Br 4p": 18, "Tl 6p": 1, "Tl 6s": 1, "the rest": 9}}, "ground_state": {"method": "r²SCAN+rVV10", "program": "our DFT code", "energy_above_hull_meV_per_atom": 63, "magnetic_order": "none"}, "notes_on_the_results": {"notes": ["Part of Tl 6p lies far down, among the s bands, which pull its lower mark down to −14.5 eV, and can pull its centre too, which comes out at −4.37 eV, so neither is given as a value.", "Part of Sb 5p lies far down, among the s bands, which pull its lower mark down to −13.6 eV, and can pull its centre too, which comes out at −5.08 eV, so neither is given as a value.", "The remaining notes are on the crystal's structure and ground state.", "The crystal's relaxation moved far from the starting structure."]}, "run_times": {"this_property": ["Our DFT code, r²SCAN+rVV10 single point with density of states (12 atoms, 5×5×5 k-mesh, 11×11×11 k-mesh for the density of states): 92 s on 16 vCPUs (Intel Xeon)."]}}